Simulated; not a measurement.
{"formula": "Li4FeHfO6", "space_group": "C2", "property": "refractive index and optical absorption", "method": {"name": "r²SCAN+U by independent particles, moved to HSE06's gap, without excitons, local fields, phonons or spin–orbit coupling", "program": "dft", "known_error": "We have no test on magnets, and in our tests on 54 other crystals with direct gaps over 1.2 eV, it missed the refractive index measured below the gap by 3% on average."}, "notes": ["HSE06 can hold up moments and open a false gap in a compound that is really a metal, as many with one d electron or a mixed valence are.", "The onsets share the error of HSE06's gap. In our tests on 44 magnetic insulators of 3d metals, HSE06 missed the measured gap, mostly an edge of absorption, by 0.7 eV on average, and was usually too wide.", "The remaining notes are on the crystal's structure and ground state.", "In our tests on oxides, the gap in r²SCAN with a U missed measured ones by 0.5 eV on average, and was about as often too wide as too narrow.", "r²SCAN+U can choose the wrong magnetic order, or give one to a crystal that really has none."], "caution": "Some of these results are doubtful; see the notes after them.", "values": {"refractive_index_at_long_wavelengths": 2.18, "electronic_permittivity": 4.77, "refractive_index_at_589_nm": 1.74, "refractive_index_at_589_nm_by_polarisation": {"at 39° from c": 1.06, "along b": 1.72, "at 21° from a": 2.44}, "birefringence_at_long_wavelengths": 0.206, "birefringence_at_589_nm": 1.387, "abbe_number": null, "onset_of_direct_absorption_at_1_per_μm_eV": 1.86, "onset_above_band_gap_eV": 0.3, "onset_of_direct_absorption_at_10_per_μm_eV": 1.95, "direct_absorption_at_589_nm_per_μm": 1.8, "efficiency_of_an_ideal_solar_cell_0.5_μm_thick_by_direct_absorption_percent": 12.4}, "structure": {"cell": {"a": 5.111, "b": 9.076, "c": 5.07, "beta": 107.99}, "sites": [["Li", "2a", 0, 0, 0], ["Li", "2a", 0, 0.3096, 0], ["Li", "2a", 0, 0.682, 0], ["Li", "2b", 0, 0.1609, 0.5], ["Fe", "2b", 0, 0.8304, 0.5], ["Hf", "2b", 0, 0.5009, 0.5], ["O", "4c", 0.2303, 0.8319, 0.28], ["O", "4c", 0.2305, 0.6636, 0.7397], ["O", "4c", 0.2437, 0.9775, 0.7401]], "relaxed_in": "r²SCAN+U (U = 2.5 eV on Fe)", "starting_structure": "a calculated one from the Open Quantum Materials Database"}, "ground_state": {"method": "r²SCAN+U", "program": "dft", "energy_above_hull_meV_per_atom": 38, "magnetic_order": "antiferromagnetic", "kind_of_order_is_decided_in_this_method": false}, "notes_on_the_results": {"notes": ["Every transition is moved up by 1.12 eV, which makes the least direct gap 1.86 eV, as in HSE06. The band gap in HSE06 is 1.56 eV, and without phonons nothing is absorbed between the two.", "The transition across r²SCAN+U's least direct gap is forbidden or nearly so: its Kane energy 2|p|²/m is under 0.01 eV. No transition at that point up to 3.0 eV higher has a mean Kane energy of 1 eV. But absorption is strong just above that gap, so the transition across the least direct gap doesn't describe the edge.", "The polarisations' onsets lie close together: their spread, from where one reaches 1 per μm to where all do, is 0.03 eV.", "Up to 9 eV, the mean ε₂, smoothed by 0.1 eV, has 5 peaks, of which the lowest in energy and the most prominent are 2.0 at 2.0 eV, 3.2 at 3.1 eV, 4.2 at 5.4 eV and 4.3 at 8.4 eV.", "Light of 589 nm lies above the direct gap, so the index there is the real part of a complex one, which we haven't tested and which can change fast with the wavelength. The mean index doesn't rise from 656 nm to 486, where it is 2.76 and 2.50, so it has no Abbe number.", "The mean indices, the absorption, its onsets and the efficiency are from n and k averaged over the three principal polarisations, whose permittivities are the eigenvalues of the complex tensor. The electronic permittivity is the mean of those eigenvalues in the static limit, and so needn't be the mean index squared. At 589 nm the three polarisations have indices of 1.06, 1.72 and 2.44, and coefficients 4πk/λ of 4.1, 1.1 and 0.17 per μm. Where the polarisations differ much, a real film or powder can be far from their mean, depending on its grains' size and orientation.", "Sunlight (AM1.5G) offers 26.9 mA/cm² above the band gap of 1.56 eV, of which a film 500 nm thick on a mirror, with no reflection at its front, absorbs 10.9 by direct transitions. With only the radiative loss of a perfect absorber with that gap, a film's efficiency would be 12.4%. With so indirect a gap a real film also absorbs with a phonon's help, as silicon does, and could be far more efficient. That is as uncertain as the absorption near the edge.", "The shift exceeds the gap that it corrects, so the strength of the absorption near the edge is uncertain. Where that absorption is strong, the index is uncertain too, even at long wavelengths. In a magnet one shift for all transitions is crude, and those within an ion's own shell, which colour many such crystals, are missing.", "The remaining notes are on the crystal's structure and ground state.", "The magnetic order is undecided, since the lowest states are too close to rank with confidence.", "The gap depends on the order: in r²SCAN+U and on the same k-points, another state, with a net moment of 4.0 μB per formula unit, has a gap that is 0.23 eV narrower."]}, "run_times": {"this_property": ["HSE06 single point with band energies (24 atoms, 36 k-points, bands at 4 k-points, spin-polarised): 97 s on 16 vCPUs (Intel Xeon).", "r²SCAN+U single point with independent-particle optics (24 atoms, 160 k-points, 167 bands, k·p interpolation between the k-points, spin-polarised): 2.8 min on 16 vCPUs (Intel Xeon).", "r²SCAN+U single point with independent-particle optics (24 atoms, 160 k-points, 1 k-point for the optics, 49 empty bands, spin-polarised): 33 s on 16 vCPUs (AMD EPYC).", "Together these used 79 vCPU-minutes."]}}